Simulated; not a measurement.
{"formula": "C8H22MnSi2", "space_group": "P-1", "property": "magnetic ordering temperature, exchange couplings and magnons", "method": {"name": "r²SCAN linear response, with a classical Monte Carlo", "program": "The DFT code and UppASD 6.0.2", "known_error": "On insulators it came within a fifth of the measured ordering temperature for 10 of 16 in our first test, but within a quarter for only 3 of 11 in a second, where it gave 0.5 to 5 times the measured one."}, "notes": ["The spins are turned slightly, with all the electrons free to relax, and the energy is mapped on E = −Σ J e·e over pairs of unit vectors, so a positive J favours parallel spins.", "The magnons are from linear spin-wave theory without anisotropy.", "The response is on a k-mesh of 48 points, with 672 empty bands and a smearing of 0.05 eV.", "The Curie–Weiss temperature is much rougher than an ordering temperature, and can have the wrong sign where couplings compete.", "A coupling's neighbours are the number of such pairs that an atom of its first site has, on average.", "With the same couplings, quantum spins S would have mean-field and Curie–Weiss temperatures (S + 1)/S times as large as these classical ones.", "For Cr, Mn, Fe and Ni, r²SCAN's couplings are about 1.1 to 1.7 times too strong (judging by Alaei et al., arXiv:2504.15764). Classical spins order too low, which partly hides that in the temperature.", "The remaining notes are on the crystal's structure and ground state.", "Without a U, the gap in r²SCAN+rVV10 of a compound with moments on an open d shell can be several times too narrow.", "r²SCAN+rVV10 can choose the wrong magnetic order, or give one to a crystal that really has none."], "caution": "Some of these results are doubtful; see the notes after them.", "structure": {"cell": {"a": 5.555, "b": 10.14, "c": 10.914, "alpha": 106.69, "beta": 101.99, "gamma": 91.19}, "sites": [["Mn", "2i", 0.2487, 0.4788, 0.4992], ["Si", "2i", 0.0421, 0.2132, 0.2344], ["Si", "2i", 0.4356, 0.3197, 0.724], ["C", "2i", 0.0622, 0.6595, 0.6272], ["C", "2i", 0.1911, 0.2965, 0.1327], ["C", "2i", 0.2324, 0.1555, 0.6365], ["C", "2i", 0.231, 0.9032, 0.8784], ["C", "2i", 0.268, 0.101, 0.2984], ["C", "2i", 0.262, 0.442, 0.8302], ["C", "2i", 0.297, 0.7214, 0.1607], ["C", "2i", 0.4508, 0.6048, 0.3946], ["H", "2i", 0.0674, 0.1691, 0.5683], ["H", "2i", 0.0838, 0.3753, 0.1027], ["H", "2i", 0.0833, 0.4574, 0.7745], ["H", "2i", 0.1278, 0.7295, 0.578], ["H", "2i", 0.1712, 0.1156, 0.709], ["H", "2i", 0.1796, 0.97, 0.9655], ["H", "2i", 0.2314, 0.6292, 0.6834], ["H", "2i", 0.1944, 0.05, 0.36], ["H", "2i", 0.2096, 0.2178, 0.0433], ["H", "2i", 0.2277, 0.3992, 0.9068], ["H", "2i", 0.1925, 0.6262, 0.0946], ["H", "2i", 0.1698, 0.7843, 0.2116], ["H", "2i", 0.3069, 0.9694, 0.8299], ["H", "2i", 0.3326, 0.076, 0.5818], ["H", "2i", 0.3077, 0.0205, 0.2159], ["H", "2i", 0.286, 0.54, 0.3272], ["H", "2i", 0.3803, 0.8447, 0.9119], ["H", "2i", 0.3758, 0.344, 0.1855], ["H", "2i", 0.3647, 0.543, 0.879], ["H", "2i", 0.3799, 0.6956, 0.4552], ["H", "2i", 0.3624, 0.7771, 0.1], ["H", "2i", 0.4434, 0.1587, 0.3552]], "relaxed_in": "r²SCAN+rVV10", "starting_structure": "a measured one from the Crystallography Open Database"}, "values": {"neel_temperature_K": null, "mean_field_temperature_K": 916, "curie_weiss_temperature_K": -906, "model_keeps_the_order": true, "magnon_bandwidth_meV": 100, "fastest_magnon_speed_km_per_s": 42, "slowest_magnon_speed_km_per_s": 0.1, "mean_spins_with_what_they_induce_μB": {"Mn": 4.77}, "chief_couplings": [{"pair": "Mn–Mn", "distance_Å": 2.81, "neighbours": 2, "spins": "opposed", "J_meV": -117.7}, {"pair": "Mn–Mn", "distance_Å": 5.56, "neighbours": 2, "spins": "parallel", "J_meV": 0.6}, {"pair": "Mn–Mn", "distance_Å": 8.34, "neighbours": 2, "spins": "opposed", "J_meV": -0.1}]}, "ground_state": {"method": "r²SCAN+rVV10", "program": "dft", "energy_above_hull_meV_per_atom": 85, "magnetic_order": "antiferromagnetic"}, "notes_on_the_results": {"notes": ["In this calculation it is an insulator.", "All of one atom's couplings add up to: Mn +237 meV. In such a sum each counts as positive where it favours this order. The model fades them out between 7 and 14 Å, and each sum is of the faded ones, though the chief couplings are given whole. In the model, parallel spins lie 236 meV per spin above this order, with the structure held.", "In the model this order is stable against every small turn, so no spiral, canting or other order lies lower.", "In a classical Monte Carlo (UppASD) it orders at 32 K, against 916 K in mean field. Its couplings of over a twentieth of the strongest join the spins only into chains. The Monte Carlo's figure then rests on what little holds the order together, and on the shape of the sample that was simulated, so it isn't given as a value. Whether and where the real crystal orders would also depend on quantum fluctuations and on the anisotropy, which is left out.", "The remaining notes are on the crystal's structure and ground state.", "Its volume ends 8% smaller than in the measured structure from which it began. The calculation leaves out thermal and zero-point expansion."]}, "run_times": {"this_property": ["r²SCAN single point (66 atoms, 36 k-points, spin-polarised, light settings): 24 s on 16 vCPUs (AMD EPYC).", "r²SCAN single point with exchange couplings (66 atoms, 48 k-points, spin-polarised): 14 min on 32 vCPUs (AMD EPYC).", "UppASD, classical Heisenberg Monte Carlo temperature scan with the model's ground state and spin waves (2 spins and 48 couplings per cell, supercells of some thousands of spins): 23 s on 16 vCPUs (AMD EPYC).", "Together these used 7.9 vCPU-hours."]}}